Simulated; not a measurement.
{"formula": "Sc3Sn", "space_group": "Pm-3m", "property": "Bader charges", "method": {"name": "r²SCAN, with Bader's analysis of the density", "program": "our DFT code", "known_error": "In our tests on over 100 crystals, our DFT code's and VASP's mean charges of an element differed by 0.01 e in the median, and by about 0.3 e at most, in perchlorates, where our DFT code's match a calculation with all the electrons."}, "notes": ["A Bader charge is not an oxidation state: in a salt it's usually smaller, and in an alloy it also counts how the atoms share the space.", "Our own script averages the atoms' charges, and gives any maximum of the density on a bond between two like atoms of a non-metal or metalloid to those atoms.", "Electrons between the atoms, as in an electride, count as an atom's unless the density has a maximum there.", "The values leave out spin–orbit coupling.", "The remaining notes are on the crystal's structure and ground state.", "r²SCAN can give a metal moments that are too large, or that the real one lacks, and can choose the wrong order."], "caution": "The crystal's structure or ground state is in some doubt; see the notes after the results.", "values": {"mean_charges_e": {"Sc": 0.81, "Sn": -2.43}, "mean_basin_volumes_Å3": {"Sc": 17.1, "Sn": 40.8}}, "structure": {"cell": {"a": 4.516}, "sites": [["Sc", "3c", 0, 0.5, 0.5], ["Sn", "1a", 0, 0, 0]], "relaxed_in": "r²SCAN", "starting_structure": "a calculated one from the Materials Project"}, "ground_state": {"method": "r²SCAN", "program": "our DFT code", "energy_above_hull_meV_per_atom": 7, "magnetic_order": "ferromagnetic"}, "notes_on_the_results": {"notes": ["The remaining notes are on the crystal's structure and ground state.", "The crystal lies 7 meV per atom above another structure of this formula, one from the Materials Project in space group P6_3/mmc."]}, "run_times": {"this_property": ["Our DFT code, r²SCAN single point with Bader charges (4 atoms, 2,916 k-points, spin-polarised): 36 s on 4 vCPUs (AMD EPYC)."]}}